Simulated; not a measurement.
{"formula": "ScPd5Al", "space_group": "P4/mmm", "property": "optical response and colour of a metal", "method": {"name": "r²SCAN", "program": "dft", "known_error": "In our tests on 21 metals, its reflectance near 633 nm missed the measured one by 4 percentage points in the median, but by 19 to 28 in copper, TiN and AuAl₂, and in an earlier test by 38 in VN."}, "notes": ["The spectrum is that of independent particles, without local fields or spin–orbit coupling. The free electrons' damping isn't calculated, but taken as 0.1 eV. The transitions between bands are smeared by 0.1 eV, and their lifetimes, which would smooth peaks and dips, are left out.", "A reflectance is a flat surface's at normal incidence, and the colour is that of its mirror reflection in daylight. They and ε are means over polarisations. The film is free-standing and has that mean ε, and the sunlight is AM1.5G. The sphere is far smaller than the wavelength, and a value for a range is a mean over photon energy.", "The lowest plasmon is taken as the first energy at which ε₁ rises through zero with an ε₂ under 2, or under 5 if that zero is sharp. The strongest peak of energy loss can lie far higher. Over 8 eV ε₁ often grazes zero, so the plasmon can be many eV wide, and another zero could have counted. Its energy hasn't been tested against measurement."], "structure": {"cell": {"a": 4.015, "c": 6.909}, "sites": [["Sc", "1a", 0, 0, 0], ["Pd", "1c", 0.5, 0.5, 0], ["Pd", "4i", 0, 0.5, 0.2857], ["Al", "1d", 0.5, 0.5, 0.5]], "relaxed_in": "r²SCAN", "starting_structure": "a calculated one from the Alexandria database"}, "values": {"unscreened_plasma_energy_of_free_electrons_eV": 4.34, "polarisation_of_plasmon_and_onset": "none, as they are those of the mean ε", "lowest_plasmon_eV": 9.17, "interband_onset_eV": null, "reflectance_percent": {"450 nm": 58, "550 nm": 57, "633 nm": 53, "650 nm": 52}, "permittivity_at_633_nm": {"ε1": 15, "ε2": 25}, "interband_ε2": {"0.5 eV": 26, "0.75 eV": 36, "1 eV": 20, "1.25 eV": 10, "1.5 eV": 13, "2 eV": 26, "3 eV": 19, "5 eV": 6.8}, "colour_CIELAB": {"L*": 80, "a*": -3, "b*": -2, "C*": 4}, "sunlight_absorbed_by_an_opaque_piece_percent": 46, "daylight_through_a_10_nm_film_percent": 15, "width_of_hyperbolic_range_eV": 0.0, "absorption_of_a_small_sphere_in_water_um2_per_um3": {"400 to 700 nm": 10, "700 to 1350 nm": 6.0}, "mean_interband_ε2_from_800_to_2500_nm": 22}, "ground_state": {"method": "r²SCAN", "program": "dft", "energy_above_hull_meV_per_atom": 73, "magnetic_order": "none"}, "notes_on_the_results": {"notes": ["The mean ε₁ first rises through zero at 1.21 eV, but with an ε₂ of 12 that is too damped to count as a plasmon. The lowest zero that is sharp, or has little loss, is the plasmon at 9.17 eV.", "Up to 8 eV, the mean ε₂ of the transitions between bands has local peaks of 38 at 0.7 eV and 30 at 2.3 eV. It is already over 1 at 0.3 eV, the lowest energy that is looked at, so no onset is given. A clear window, in which it stays under 1 just above the plasmon, is looked for only where the plasmon lies under 5 eV.", "At 633 nm, depending on the polarisation, it reflects 54% across c and 51% along c, a contrast of 3 points.", "Between 0.5 and 5 eV, a small sphere of it in water absorbs with its most prominent peak at 1.20 eV, where its cross-section for each volume is 8.7 μm² per μm³ and ε is 2.7 + 11i for the polarisation that absorbs most. By 5 eV that cross-section has risen further, to 78. The sphere's plasmon needs ε₁ near −3.5 and a small ε₂.", "From 1.15 eV to 1.31 eV, ε₁ is negative for one polarisation and positive for another. But to count as hyperbolic it has to be larger in size than ε₂ in both, and no such range is 0.05 eV wide. Within that stretch it comes nearest at 1.23 eV, where ε is 4.2 + 10i across c and −5.5 + 13i along c."]}, "run_times": {"this_property": ["r²SCAN single point with independent-particle optics (7 atoms, 512 k-points, 117 bands, k·p interpolation between the k-points): 60 s on 4 vCPUs (AMD EPYC)."]}}